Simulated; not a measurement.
{"formula": "K3Cu8S6", "space_group": "C2/m", "property": "Bader charges", "method": {"name": "r²SCAN, with Bader's analysis of the density", "program": "our DFT code", "known_error": "In our tests on over 100 crystals, our DFT code's and VASP's mean charges of an element differed by 0.01 e in the median, and by about 0.3 e at most, in perchlorates, where our DFT code's match a calculation with all the electrons."}, "notes": ["Sites are numbered by element in the order of the structure's list, and are given only where an element's atoms differ by 0.05 e or more.", "A Bader charge is not an oxidation state: in a salt it's usually smaller, and in an alloy it also counts how the atoms share the space.", "Our own script averages the atoms' charges, and gives any maximum of the density on a bond between two like atoms of a non-metal or metalloid to those atoms.", "Electrons between the atoms, as in an electride, count as an atom's unless the density has a maximum there."], "structure": {"cell": {"a": 17.29, "b": 3.829, "c": 9.822, "beta": 106.74}, "sites": [["K", "2a", 0, 0, 0], ["K", "4i", 0.1925, 0, 0.2941], ["Cu", "4i", 0.0143, 0, 0.6394], ["Cu", "4i", 0.1964, 0, 0.9119], ["Cu", "4i", 0.4066, 0, 0.2048], ["Cu", "4i", 0.4105, 0, 0.464], ["S", "4i", 0.1529, 0, 0.6535], ["S", "4i", 0.339, 0, 0.9775], ["S", "4i", 0.4564, 0, 0.703]], "relaxed_in": "r²SCAN", "starting_structure": "a measured one from the Crystallography Open Database"}, "values": {"mean_charges_e": {"K": 0.82, "Cu": 0.42, "S": -0.97}, "charges_of_unlike_sites_e": {"Cu1": 0.38, "Cu2": 0.5, "Cu3": 0.39, "Cu4": 0.41}, "mean_basin_volumes_Å3": {"K": 20.5, "Cu": 12.7, "S": 24.7}}, "ground_state": {"method": "r²SCAN", "program": "our DFT code", "energy_above_hull_meV_per_atom": 16, "magnetic_order": "none"}, "run_times": {"this_property": ["Our DFT code, r²SCAN single point with Bader charges (17 atoms, 375 k-points): 35 s on 16 vCPUs (AMD EPYC)."]}}